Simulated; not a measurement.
{"title": "Diffusion of Be through TiC, by C vacancies", "series": ["Be in conducting carbides, on a non-metal's site", "Guests in TiC, on the C site"], "method": "Plane-wave PAW DFT in our DFT code, in a neutral periodic cell of the ideal crystal, of fixed size, at 0 K, with no zero-point energy or spin–orbit coupling. The learned potential PET-OMat-S 1.0 proposed starting structures, and gives none of the values. r²SCAN relaxed them with quicker settings: a 2×2×2 k-mesh, a smearing of 0.2 eV, coarser grids, larger cores for a host's late metals, and plane waves that fade out around 390 eV. r²SCAN's energies are single points at those structures, on a 6×6×6 mesh (interpolated from a coarser one) with that cutoff at 390 eV and a search for lower electronic and magnetic states, and are extrapolated from a smearing of 0.1 eV to none. PBEsol, RPBE and optB86b-vdW gave single points on the coarse mesh, with spin only where r²SCAN has moments and with those structures stretched to each one's own lattice, and take r²SCAN's correction for the mesh.", "search": "The potential found 13 forms and tried 75 paths between them. r²SCAN then made 14 relaxations, screened the saddles that could matter by single points, and made 5 climbing-image elastic bands, from bent starts. No saddle's vibrations were calculated. The search allows one vacancy, within 5.6 Å of the guest, and at most one host atom on a wrong site, so it leaves out clusters of vacancies. This is diffusion through the perfect lattice, while in a real film grain boundaries are often much faster.", "definitions": "The migration barrier is the highest saddle of the lowest path found on which the guest can travel without end, over the defect's lowest form. The pair has to travel as a whole, so the vacancy must also get round the guest, or leave it and come back. A binding energy is positive where the two attract. The activation energies are the highest saddle over the lone guest on its site, with and without the cost of making the vacancy, and hold at low temperature while few guests are paired. But where a vacancy costs less than the binding energy, most guests on these sites are paired in equilibrium, so the one with equilibrium vacancies counts from the pair, and equals the migration barrier. Clusters aren't allowed for. A guest that prefers another sort of site has to pay that difference too. A removed host atom goes to a reservoir at either of two limits. Each is where the host meets that pure element (hexagonal close-packed Ti; diamond) or, if that comes first, where the other element's vacancies cost nothing. Each method has its own limits, which are named as in r²SCAN. These are outer bounds, which ignore antisites, the host's other compounds and any that the guest would form. A relaxation volume is by how much the defect would swell a free crystal, and directions are on the conventional cell's three axes.", "known_errors": "Against measurements, the main method's activation energies with equilibrium vacancies, taken at a pure element's chemical potential or midway between the two and not at these records' narrower limits, were 51% off on average (2.25 eV, and at worst 101% too high, for Mo in MoSi₂) for 10 cases in TiC, ZrC, NbC, NiAl, MoSi₂, TiSi₂, CoSi₂ and TiN, and 9 were too high. That misses our mark for the values. The other functionals erred alike. The cell's size and the search's limits explain a part. The rest, which wasn't tested, is probably that real samples are off stoichiometry, and diffuse by clusters of defects or along boundaries. So diffusion in a real film may be many decades faster. The barrier wasn't checked apart from the other terms. In tests, a final mesh 1.6 times as dense moved 9 barriers by 0.01 eV on average (0.4% of their size, and 0.03 eV at most), and 21 vacancies' formation energies by 0.03 eV on average (1.4% of their size, and 0.13 eV at most). Cells of twice the size moved 14 barriers by 0.09 eV on average (3.0% of their size, and 0.39 eV at most), and 12 vacancies' formation energies by 0.07 eV on average (2.3% of their size, and 0.29 eV at most). VASP in our DFT code's place moved 7 barriers by 0.01 eV on average (0.3% of their size, and 0.02 eV at most), and 4 vacancies' formation energies by 0.01 eV on average (0.3% of their size, and 0.02 eV at most). The search can miss a lower path or form. Of 53 routes that a test searched again, twice as hard and with other potentials, 4 ended with a saddle or a resting form over 0.1 eV lower, and 2 with one that much higher, by up to 23% of the barrier. Binding energies are less sure in proportion. The denser mesh moved 7 of them by 0.03 eV on average (9% of their size, and 0.06 eV at most), and the larger cells moved 10 by 0.04 eV (10%, and 0.14 eV at most).", "host": {"name": "TiC", "structure": "rock salt", "space_group": "Fm-3m (225)", "r²SCAN lattice constants, Å": [4.328, 4.328, 4.328], "r²SCAN bulk modulus, GPa": 263, "supercell": "128 sites, at least 12.24 Å from their images", "formation energy, eV per atom": {"r²SCAN": -1.04, "PBEsol": -0.93, "RPBE": -0.88, "optB86b-vdW": -0.97}, "r²SCAN mean Bader charges, e": {"Ti": 1.79, "C": -1.79}, "r²SCAN chemical potentials, in eV from the pure elements'": {"Ti-rich (where C vacancies cost nothing)": {"Ti": -1.29, "C": -0.8}, "C-rich": {"Ti": -2.09, "C": 0.0}}}, "values": {"migration barrier, eV": {"r²SCAN": 2.32, "PBEsol": 2.14, "RPBE": 2.03, "optB86b-vdW": 2.07}, "vacancy's formation energy, eV": {"against pure C": {"r²SCAN": 0.8, "PBEsol": 0.67, "RPBE": 0.5, "optB86b-vdW": 0.86}, "Ti-rich (where C vacancies cost nothing)": {"r²SCAN": 0.0, "PBEsol": 0.0, "RPBE": 0.0, "optB86b-vdW": 0.0}, "C-rich": {"r²SCAN": 0.8, "PBEsol": 0.67, "RPBE": 0.5, "optB86b-vdW": 0.86}}, "activation energy with equilibrium vacancies, eV": {"Ti-rich (where C vacancies cost nothing)": {"r²SCAN": 2.32, "PBEsol": 2.14, "RPBE": 2.03, "optB86b-vdW": 2.07}, "C-rich": {"r²SCAN": 2.77, "PBEsol": 2.68, "RPBE": 2.22, "optB86b-vdW": 2.86}}, "binding energy of the lowest pair, eV": {"r²SCAN": 0.35, "PBEsol": 0.13, "RPBE": 0.31, "optB86b-vdW": 0.07}, "activation energy at a fixed concentration of vacancies, eV": {"r²SCAN": 1.97, "PBEsol": 2.01, "RPBE": 1.72, "optB86b-vdW": 2.0}, "r²SCAN binding energy of a pair 5.3 Å apart, partly with the quicker settings, eV": 0.05, "the path's highest hop that moves the guest": {"in which": "the guest moves 1.8 Å", "its top over the lowest pair, eV": {"r²SCAN": 1.19, "PBEsol": 1.0, "RPBE": 1.11, "optB86b-vdW": 0.95}}, "directions": "That barrier is for travel in all three dimensions.", "agreement": "r²SCAN, PBEsol, RPBE and optB86b-vdW put the migration barrier from 2.03 to 2.32 eV, a spread of 13% of r²SCAN's value."}, "rates": {"about": "Each is log₁₀ of a rate in s⁻¹, as ν exp(−E/kT) with that functional's energy. ν is 14 THz, the frequency in a sine-shaped well of the limiting hop's r²SCAN height, length and mass. That leaves out the entropy and the number of equivalent hops, which can add two or more decades, and an error of 0.1 eV is 0.75 decades at 400 °C.", "one pair's passages over the highest saddle": {"100 °C": {"r²SCAN": -18.2, "PBEsol": -15.7, "RPBE": -14.3, "optB86b-vdW": -14.8}, "400 °C": {"r²SCAN": -4.2, "PBEsol": -2.9, "RPBE": -2.0, "optB86b-vdW": -2.3}, "800 °C": {"r²SCAN": 2.3, "PBEsol": 3.1, "RPBE": 3.6, "optB86b-vdW": 3.4}}}, "the lowest form, in r²SCAN": {"form": "The guest lies off the sites, 1.84 Å from the nearest. Empty sites: C (1.8 Å from the guest), C (5.6 Å from the guest).", "guest's nearest atoms' distances, Å": {"C": [1.78, 1.78, 1.8], "Ti": [2.12, 2.12, 2.12, 2.13]}, "guest's moment, μB": 0.0, "relaxation volume, Å³": 10.1, "atoms around the guest (x y z from it, Å)": "C 1.03 -1.04 1.02; C -1.04 1.03 1.02; C -1.04 -1.04 -1.04; Ti 1.15 -1.34 -1.18; Ti -1.34 1.15 -1.18; Ti -1.24 -1.24 1.21; Ti 1.17 1.17 1.33; Ti 3.21 -1.10 1.07"}, "the highest saddle, in r²SCAN": {"on a hop in which": "an atom of C moves 1.93 Å", "that atom's nearest atoms' distances, Å": {"Be": [1.7], "Ti": [1.96, 2.01, 2.09]}, "guest's nearest atoms' distances, Å": {"C": [1.7]}, "guest's Bader charge, e": 0.21, "guest's Bader volume, Å³": 8.0, "guest's moment, μB": 0.0, "relaxation volume, Å³": 11.9, "atoms around the guest (x y z from it, Å)": "C -1.10 1.14 0.61; Ti 0.38 2.21 -0.10; Ti -2.22 -0.41 -0.01; Ti 0.14 -0.29 2.28; Ti 0.19 -0.21 -2.31; Ti 2.43 -0.19 0.00; Ti 0.16 -2.47 -0.01; C 0.19 1.97 -2.15; C -1.99 -0.21 -2.15; C -2.04 -0.25 2.22; C 2.39 1.98 0.01; C -2.01 -2.43 0.00; C 2.30 -0.18 2.15; C 2.34 -0.20 -2.17; C 0.17 -2.34 2.17; C 0.18 -2.37 -2.17; C 2.33 -2.36 0.00"}, "path": {"about": "Energies here are r²SCAN's with the quicker settings, over form A, which is the lowest with the final ones. These hops can be repeated without end, and each round advances the guest by 1.53 Å along [1 0 1] on average.", "forms": {"A": {"energy, eV": 0.0, "form": "The guest lies off the sites, 1.84 Å from the nearest. Empty sites: C (1.8 Å from the guest), C (5.6 Å from the guest)."}, "B": {"energy, eV": 0.34, "form": "The guest lies off the sites, 1.84 Å from the nearest. Empty sites: C (1.8 Å from the guest), C (1.8 Å from the guest)."}, "C": {"energy, eV": 0.44, "form": "The guest is on a site of C, 0.05 Å from its centre. Empty site: C (3.0 Å from the guest)."}, "D": {"energy, eV": 1.29, "form": "The guest is on a site of C, 0.17 Å from its centre. Empty or shared sites: C (2.9 Å from the guest), C (2.9 Å from the guest). An atom of C (1.7 Å from the guest) lies off the sites, 1.49 Å from an atom of C."}}, "hops": [{"from": "B", "to": "C", "in which": "the guest moves 1.8 Å", "top, eV": 1.24}, {"from": "C", "to": "D", "in which": "an atom of C moves 1.93 Å", "top, eV": 2.35}, {"from": "D", "to": "C", "in which": "an atom of C moves 1.93 Å", "top, eV": 2.35}, {"from": "C", "to": "B", "in which": "the guest moves 1.8 Å", "top, eV": 1.24}]}, "run_times": ["r²SCAN relaxation of the perfect supercell, in our DFT code (128 atoms): 61 s on 16 vCPUs (AMD EPYC).", "r²SCAN single points at the full cutoff, on the fine mesh with a search for lower electronic states, and on the coarse mesh, in our DFT code, 2 runs (127 to 128 atoms): 346 to 355 s each on 32 vCPUs (AMD EPYC).", "single points in PBEsol, RPBE, optB86b-vdW, in our DFT code, 2 runs (127 to 128 atoms): 92 to 114 s each on 8 vCPUs (AMD EPYC).", "relaxations of a reference crystal or molecule in each functional, in our DFT code, 8 runs (2 to 8 atoms): 4 to 12 s each on 8 vCPUs (AMD EPYC).", "a search for forms and paths with the learned potential PET-OMat-S 1.0, which only proposes structures (127 atoms): 904 s on 8 vCPUs (AMD EPYC).", "a stretch of the search for the lowest path, which is many r²SCAN relaxations and elastic bands, in our DFT code (127 atoms): 129 s on one H100.", "r²SCAN single points at the full cutoff, on the fine mesh with a search for lower electronic states, and on the coarse mesh, in our DFT code, 5 runs (127 to 128 atoms): 28 to 35 s each on one H100.", "single points in PBEsol, RPBE, optB86b-vdW, in our DFT code, 2 runs (127 to 128 atoms): 16 to 21 s each on one H100.", "a search for single sites' forms with the learned potential PET-OMat-S 1.0, which only proposes structures, 2 runs (127 to 128 atoms): 64 to 354 s each on 4 vCPUs (AMD EPYC).", "r²SCAN relaxations of one site, in our DFT code, 2 runs (127 to 128 atoms): 51 to 101 s each on 8 vCPUs (AMD EPYC, Intel Xeon 6975P-C)."]}